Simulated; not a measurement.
{"case": "Bi in place of Ge or Si at the interface of SiO₂ on Si₀.₇₅Ge₀.₂₅(001)", "method": "The results below are calculated by density functional theory, and not measured. Each follows the name of its functional. The learned potential PET-MAD relaxed 334 starting structures. From its lowest, undistorted sites and displacements of the best, r²SCAN in our DFT code (PAW, 500 eV, Gaussian smearing of 0.1 eV) relaxed 33 to 0.02 eV/Å on a shifted 3×3 k-mesh, and gave the listed sites' values on 5×5. The slab has a dipole correction. Its two ends are held, at the distance that PET-MAD's relaxation or else the clean cell gave, unless r²SCAN's stress across it was over 0.3 GPa and so reset that. HSE06, also in our DFT code, ran on the whole cell at r²SCAN's structures. Its value is its difference from r²SCAN on 3×3, added to r²SCAN's. Taking that on 2×2 instead moves the energies and shifts that are given by up to 0.04 eV. For the lower density, only each region's lowest site, and any undistorted rival of a distorted one, were relaxed again by r²SCAN in a wider cell, with spin where they had it and values on 3×3. The meshes leave a change of under about 0.03 eV between the densities unresolved. A site has spin only where a moment is given. Nothing has spin–orbit coupling.", "check_against_measurements": "This method failed its check against measurements: at Si/SiO₂, r²SCAN missed six segregation energies from silicon's interior by 0.46 eV (root mean square), binding all five donors and acceptors 0.4 to 0.5 eV too weakly, and HSE06 did no better. Four energies that involve the oxide's interior put the dopant 2.5 to 4.6 eV too high there, and five potential steps missed measured changes in the band offset, mostly at unknown densities of dopant, by 1.06 eV, against 0.64 eV for guessing no change. No measurement tested the offsets themselves, which site is lowest, or any interface but SiO₂ on Si and on SiC.", "numerical_checks": "In 13 cases at insulators, r²SCAN single points in VASP came within 0.06 eV of our DFT code's for one segregation energy each and any shift, and a finer k-mesh moved those by up to 0.03 eV. A longer search found one lower site for that energy, of N by 0.18 eV, and a form of Se in Si that only a dense sheet can take.", "limits": "This is one ordered interface at 0 K, with one dopant atom in each cell. It has no steps, dislocations, vacancies, clusters or second phases, which can dominate a real sample, and nothing tests whether so much of the dopant would dissolve.", "interface": "Calculated figures here are r²SCAN's, unless another method is named. The slab has 29 Å of Si₀.₇₅Ge₀.₂₅(001), at r²SCAN's lattice constant (a = 5.495 Å), under 17 Å of SiO₂. The Si₀.₇₅Ge₀.₂₅ is an ordered stand-in for the random alloy, in which every atom has one Ge and three Si neighbours. Its planes come in pairs, alternately of pure Si and half Ge, and it ends in one plane of pure Si, so no Ge bonds to O. The oxide is one small network of SiO₄ tetrahedra, of about 2.2 g/cm³ on average, which stands in for the glass but repeats with the cell. The middle of its widest cage is about 3.0 Å from the nearest atom. No bond dangles, and hydrogen closes both outer faces. The cell has four Si atoms that bond both to O and to the semiconductor, with which they are counted. They lie in one plane, and each has two O neighbours. Two O atoms each bridge two of them. It is from 144 networks that were annealed by switching bonds under a model of springs. Of the denser ones, the learned potential PET-MAD picked and annealed four of low energy, and r²SCAN's energies chose among those. A real interface has many local structures, and this is only one. It was relaxed in r²SCAN with its top free, and its outer atoms at both ends are held from then on. Two dozen coolings of 3 ps with PET-MAD, which began at 700 to 1900 K, all returned to it.", "definitions": "The segregation energy is that of the cell with Bi on the lowest site found at the interface, less that with it on the lowest found in one side's interior, both in place of Ge or Si. It is negative where the dopant prefers the interface, which reaches from about 3.9 Å under the boundary to 2.7 Å over it. The boundary is the height at which Si₀.₇₅Ge₀.₂₅, below, meets SiO₂. The energies in sites count from that lowest site at the interface. Every cell is neutral and has one dopant, so in an interior too the dopants form a sheet. Its carriers can pass to the other side, 1 to 2 nm away, so that reference isn't a bulk crystal's at a set Fermi level. The shift, or potential step, is the rise that the dopant gives to the bands of SiO₂ against those of Si₀.₇₅Ge₀.₂₅, from the electrostatic potential at each side's deep atoms. Bi was also tried in place of O or as an interstitial, with DFT only where the potential put that near the lowest. Sites that replace different atoms are compared at the chemical potentials that the crystals Si, Ge and SiO₂ set, which is the oxygen-poor limit, with silica or germania in the quartz form.", "warnings": ["Some of these results are doubtful; see the notes after them."], "dopant_density_in_1e14_per_cm2": 1.66, "segregation_energy_eV": {"from the interior of Si₀.₇₅Ge₀.₂₅": {"r2SCAN": -0.04, "HSE06": -0.01}, "from the interior of SiO₂": {"r2SCAN": null, "HSE06": null}}, "potential_step_eV": {"r2SCAN": -0.35, "HSE06": -0.31}, "lowest_site_at_the_interface": {"relaxed_in": "r2SCAN", "place": "the third atomic layer of Si₀.₇₅Ge₀.₂₅", "sort": "in place of Ge", "height_over_the_boundary_A": -3.1, "neighbours": "3 Si at 2.65 to 2.70 Å and 1 Ge at 2.81 Å", "replaces_atom": 11}, "partition_energy_eV": {"inside SiO₂ less inside Si₀.₇₅Ge₀.₂₅": {"r2SCAN": null, "HSE06": null}}, "at_a_lower_density_in_r2SCAN": {"dopant_density_in_1e14_per_cm2": 0.83, "segregation_energy_eV": {"from the interior of Si₀.₇₅Ge₀.₂₅": 0.03, "from the interior of SiO₂": null}, "potential_step_eV": -0.36, "neighbours_at_the_interface": "3 Si at 2.65 to 2.67 Å and 1 Ge at 2.74 Å"}, "sites": [{"relaxed_in": "r2SCAN", "place": "the interior of Si₀.₇₅Ge₀.₂₅", "sort": "in place of Ge", "height_over_the_boundary_A": -14.2, "neighbours": "3 Si at 2.64 to 2.65 Å and 1 Ge at 2.69 Å", "replaces_atom": 43, "counts_as_the_interface": false, "energy_eV": {"r2SCAN": 0.04, "HSE06": 0.01}}, {"relaxed_in": "r2SCAN", "place": "the interior of Si₀.₇₅Ge₀.₂₅", "sort": "in place of Si", "height_over_the_boundary_A": -11.4, "neighbours": "3 Si at 2.64 to 2.65 Å and 1 Ge at 2.69 Å", "replaces_atom": 36, "counts_as_the_interface": false, "energy_eV": {"r2SCAN": 0.11}, "raises_the_upper_ends_levels_against_the_lowers_by_eV": {"r2SCAN": -0.15}}, {"relaxed_in": "r2SCAN", "place": "the sixth atomic layer of Si₀.₇₅Ge₀.₂₅", "sort": "in place of Si", "height_over_the_boundary_A": -7.3, "neighbours": "3 Si at 2.64 to 2.66 Å and 1 Ge at 2.69 Å", "replaces_atom": 22, "counts_as_the_interface": false, "energy_eV": {"r2SCAN": 0.17}, "raises_the_upper_ends_levels_against_the_lowers_by_eV": {"r2SCAN": -0.32}}, {"relaxed_in": "r2SCAN", "place": "the third atomic layer of Si₀.₇₅Ge₀.₂₅", "sort": "in place of Ge", "height_over_the_boundary_A": -3.2, "neighbours": "3 Si at 2.65 to 2.67 Å and 1 Ge at 2.72 Å", "replaces_atom": 9, "counts_as_the_interface": true, "energy_eV": {"r2SCAN": 0.23}, "potential_step_eV": {"r2SCAN": -0.43}}, {"relaxed_in": "r2SCAN", "place": "the third atomic layer of Si₀.₇₅Ge₀.₂₅", "sort": "in place of Si", "height_over_the_boundary_A": -3.2, "neighbours": "3 Si at 2.65 to 2.67 Å and 1 Ge at 2.75 Å", "replaces_atom": 10, "counts_as_the_interface": true, "energy_eV": {"r2SCAN": 0.3}, "potential_step_eV": {"r2SCAN": -0.43}}, {"relaxed_in": "r2SCAN", "place": "the third atomic layer of Si₀.₇₅Ge₀.₂₅", "sort": "in place of Si", "height_over_the_boundary_A": -3.1, "neighbours": "3 Si at 2.65 to 2.70 Å and 1 Ge at 2.74 Å", "replaces_atom": 12, "counts_as_the_interface": true, "energy_eV": {"r2SCAN": 0.2}, "potential_step_eV": {"r2SCAN": -0.45}}, {"relaxed_in": "r2SCAN", "place": "the third atomic layer of Si₀.₇₅Ge₀.₂₅", "sort": "in place of Ge", "height_over_the_boundary_A": -3.1, "neighbours": "3 Si at 2.65 to 2.70 Å and 1 Ge at 2.81 Å", "replaces_atom": 11, "counts_as_the_interface": true, "energy_eV": {"r2SCAN": 0.0, "HSE06": 0.0}, "potential_step_eV": {"r2SCAN": -0.35, "HSE06": -0.31}}, {"relaxed_in": "r2SCAN", "place": "the first atomic layer of Si₀.₇₅Ge₀.₂₅", "sort": "in place of Si", "height_over_the_boundary_A": -0.3, "neighbours": "2 O at 2.11 to 2.16 Å, 1 Si at 2.67 Å and 1 Ge at 2.84 Å", "replaces_atom": 3, "moved_off_that_site_A": 0.7, "largest_move_of_another_atom_A": 0.7, "moment_muB": {"r2SCAN": 1.0}, "counts_as_the_interface": true, "energy_eV": {"r2SCAN": 2.09}, "potential_step_eV": {"r2SCAN": 0.49}}, {"relaxed_in": "r2SCAN", "place": "the interior of SiO₂", "sort": "in place of Si", "height_over_the_boundary_A": 7.1, "neighbours": "4 O at 2.05 to 2.22 Å", "replaces_atom": 104, "largest_move_of_another_atom_A": 0.8, "moment_muB": {"r2SCAN": 0.7}, "counts_as_the_interface": false, "energy_eV": {"r2SCAN": 5.64}, "raises_the_upper_ends_levels_against_the_lowers_by_eV": {"r2SCAN": 1.67}}, {"relaxed_in": "r2SCAN", "place": "the interior of SiO₂", "sort": "in place of O", "height_over_the_boundary_A": 8.7, "neighbours": "2 Si at 2.59 to 2.63 Å", "replaces_atom": 130, "moved_off_that_site_A": 1.7, "largest_move_of_another_atom_A": 0.7, "moment_muB": {"r2SCAN": 1.0}, "counts_as_the_interface": false, "energy_eV": {"r2SCAN": 0.54}, "raises_the_upper_ends_levels_against_the_lowers_by_eV": {"r2SCAN": 0.32}}, {"relaxed_in": "r2SCAN", "place": "the interior of SiO₂", "sort": "in place of Si", "height_over_the_boundary_A": 9.0, "neighbours": "4 O at 2.03 to 2.19 Å", "replaces_atom": 102, "moved_off_that_site_A": 0.5, "largest_move_of_another_atom_A": 0.8, "moment_muB": {"r2SCAN": 0.8}, "counts_as_the_interface": false, "energy_eV": {"r2SCAN": 5.77}, "raises_the_upper_ends_levels_against_the_lowers_by_eV": {"r2SCAN": 1.78}}, {"relaxed_in": "r2SCAN", "place": "the interior of SiO₂", "sort": "in place of O", "height_over_the_boundary_A": 9.1, "neighbours": "2 Si at 2.60 to 2.62 Å", "replaces_atom": 146, "moved_off_that_site_A": 1.6, "largest_move_of_another_atom_A": 0.8, "moment_muB": {"r2SCAN": 1.0}, "counts_as_the_interface": false, "energy_eV": {"r2SCAN": 0.49}, "raises_the_upper_ends_levels_against_the_lowers_by_eV": {"r2SCAN": -0.32}}], "change_in_an_electrons_potential_energy": {"about": "In r²SCAN, with the dopant on that lowest site: the median over the other atoms in slices of 4 Å, against the deep atoms of Si₀.₇₅Ge₀.₂₅.", "height_over_the_boundary_A": [-29, -27, -22, -18, -14, -10, -6, -2, 2, 6, 10, 14, 17], "eV": [0.01, 0.01, 0.0, -0.01, -0.04, -0.1, -0.26, -0.37, -0.35, -0.35, -0.35, -0.35, -0.35]}, "why_null": ["For r²SCAN's segregation energy from SiO₂, HSE06's segregation energy from SiO₂, r²SCAN's partition energy, HSE06's partition energy and the lower density's energy from SiO₂: inside SiO₂ the dopant trades charge with Si₀.₇₅Ge₀.₂₅, so that its energy there is largely that of charging the slab, and depends on its depth."], "structures": {"about": "Cartesian positions in Å, both relaxed in r²SCAN. The doped one has the lowest site at the interface, and began from PET-MAD's relaxed structure. Atoms count from 1.", "cell": [[7.7711, 0.0, 0.0], [0.0, 7.7711, 0.0], [0.0, 0.0, 60.6034]], "boundary_z": 36.75, "held_atoms": [81, 82, 83, 84, 85, 86, 87, 88, 89, 90, 91, 92, 93, 94, 95, 96, 97, 98, 105, 108, 119, 120, 121, 122, 143, 144, 148, 149, 162], "clean": ["Si 6.078 1.898 36.127", "Si 5.504 5.897 36.236", "Si 1.533 2.021 36.239", "Si 2.359 5.740 36.272", "Ge 5.836 3.930 34.938", "Si 5.748 7.756 34.843", "Ge 1.997 7.765 35.046", "Si 1.937 3.900 34.893", "Ge 3.876 3.869 33.500", "Si 3.837 0.013 33.499", "Ge 0.017 7.734 33.572", "Si 0.004 3.924 33.527", "Si 3.872 1.922 32.124", "Si 3.852 5.846 32.146", "Si 0.005 1.953 32.203", "Si 7.770 5.821 32.138", "Si 5.842 1.911 30.825", "Si 5.811 5.859 30.816", "Si 1.918 1.970 30.807", "Si 1.929 5.806 30.785", "Ge 5.847 3.883 29.454", "Si 5.804 0.002 29.433", "Ge 1.953 0.007 29.431", "Si 1.906 3.882 29.422", "Ge 3.862 3.880 28.041", "Si 3.898 0.006 28.034", "Ge 7.741 7.770 28.027", "Si 0.003 3.886 28.028", "Si 3.880 1.925 26.657", "Si 3.880 5.846 26.668", "Si 7.759 1.962 26.656", "Si 7.761 5.809 26.655", "Si 5.819 1.923 25.308", "Si 5.818 5.848 25.312", "Si 1.935 1.964 25.314", "Si 1.938 5.807 25.317", "Ge 5.842 3.887 23.938", "Si 5.800 -0.001 23.937", "Ge 1.959 -0.001 23.943", "Si 1.917 3.886 23.939", "Ge 3.857 3.885 22.535", "Si 3.897 0.000 22.536", "Ge 7.744 7.770 22.538", "Si 0.013 3.886 22.538", "Si 3.879 1.923 21.163", "Si 3.879 5.848 21.163", "Si 7.766 1.962 21.165", "Si 7.766 5.809 21.164", "Si 5.823 1.923 19.818", "Si 5.823 5.847 19.818", "Si 1.937 1.962 19.817", "Si 1.937 5.809 19.816", "Ge 5.845 3.885 18.445", "Si 5.805 0.000 18.445", "Ge 1.959 0.000 18.444", "Si 1.919 3.885 18.444", "Ge 3.860 3.885 17.041", "Si 3.902 0.000 17.043", "Ge 7.745 0.000 17.041", "Si 0.016 3.885 17.043", "Si 3.882 1.923 15.669", "Si 3.882 5.848 15.670", "Si 7.768 1.963 15.669", "Si 7.768 5.808 15.669", "Si 5.825 1.925 14.323", "Si 5.825 5.846 14.323", "Si 1.940 1.960 14.323", "Si 1.940 5.811 14.323", "Ge 5.845 3.886 12.947", "Si 5.808 0.000 12.954", "Ge 1.960 0.000 12.947", "Si 1.923 3.885 12.955", "Ge 3.858 3.886 11.545", "Si 3.908 0.000 11.554", "Ge 7.743 0.000 11.545", "Si 0.022 3.886 11.554", "Si 3.885 1.919 10.178", "Si 3.885 5.852 10.178", "Si 7.771 1.967 10.179", "Si 7.771 5.805 10.179", "Si 5.828 1.943 8.837", "Si 5.828 5.828 8.837", "Si 1.943 1.943 8.837", "Si 1.943 5.828 8.837", "Ge 5.828 3.886 7.463", "Si 5.828 0.000 7.463", "Ge 1.943 0.000 7.463", "Si 1.943 3.886 7.463", "H 4.639 3.886 6.500", "H 7.017 3.886 6.500", "H 6.982 0.000 6.528", "H 4.674 0.000 6.528", "H 3.132 0.000 6.500", "H 0.754 0.000 6.500", "H 0.789 3.886 6.528", "H 3.097 3.886 6.528", "Si 1.679 1.050 52.481", "Si 4.828 1.709 52.430", "Si 5.708 2.618 49.634", "Si 2.192 5.309 46.961", "Si 3.246 2.500 47.759", "Si 3.583 0.050 45.852", "Si 0.408 5.369 44.372", "Si 7.330 2.585 43.674", "Si 5.673 6.697 53.103", "Si 6.471 5.452 39.114", "Si 0.848 1.687 49.644", "Si 0.660 5.864 52.518", "Si 1.592 6.128 39.198", "Si 4.865 2.544 41.708", "Si 6.780 0.115 45.520", "Si 2.473 6.893 43.010", "Si 6.314 5.527 50.450", "Si 2.009 1.757 41.981", "Si 6.105 2.251 39.030", "Si 1.358 1.457 39.128", "Si 4.096 5.524 40.944", "Si 0.080 6.860 48.335", "H 1.034 1.482 53.723", "H 5.145 3.003 53.045", "H 1.519 4.835 53.103", "H 4.683 6.057 53.972", "O 3.940 5.775 36.702", "O 4.717 2.308 48.401", "O 1.003 2.541 42.951", "O 2.837 7.581 44.433", "O 5.131 1.861 40.260", "O 1.892 7.709 39.144", "O 7.511 1.467 39.168", "O 3.085 1.431 46.548", "O 4.602 4.114 41.515", "O 1.657 0.186 42.106", "O 6.360 3.845 39.051", "O 3.552 1.943 42.427", "O 3.183 6.577 46.803", "O 2.723 5.399 40.089", "O 7.180 4.125 44.143", "O 6.387 6.038 37.602", "O 1.572 5.553 37.682", "O 1.473 5.628 43.175", "O 5.177 0.104 45.642", "O 5.400 1.847 37.623", "O 7.171 6.200 53.504", "O 1.528 7.214 52.289", "O 1.319 5.033 45.647", "O 7.261 1.541 44.912", "O 7.687 1.903 36.373", "O 5.601 0.539 53.247", "O 3.244 1.429 52.516", "O 1.869 2.241 40.446", "O 3.824 6.472 42.227", "O 2.107 2.334 48.888", "O 0.114 5.846 39.786", "O 5.560 4.151 50.108", "O 0.990 1.846 51.244", "O 6.501 6.344 49.065", "O 0.839 0.116 49.308", "O 1.996 2.160 37.808", "O 0.016 5.309 51.121", "O 6.138 2.252 42.645", "O 7.269 6.691 44.551", "O 5.406 6.317 51.535", "O 7.231 2.360 49.160", "O 7.463 7.628 46.965", "O 3.104 4.016 47.231", "O 1.102 5.622 48.117", "O 5.280 6.094 40.001", "O 5.322 1.673 50.885"], "doped": ["Si 6.088 1.923 36.085", "Si 5.476 5.804 36.231", "Si 1.549 2.052 36.198", "Si 2.422 5.672 36.274", "Ge 5.883 3.922 34.823", "Si 5.494 7.756 34.953", "Ge 2.374 7.808 35.204", "Si 1.918 3.909 34.800", "Ge 3.883 3.858 33.421", "Si 3.848 0.009 33.351", "Bi 0.068 7.648 33.614", "Si 0.021 3.898 33.396", "Si 3.880 1.930 32.001", "Si 3.854 5.818 32.025", "Si 0.014 2.020 31.995", "Si 7.770 5.650 31.870", "Si 5.832 1.906 30.671", "Si 5.783 5.815 30.644", "Si 1.945 1.961 30.649", "Si 1.964 5.762 30.611", "Ge 5.829 3.855 29.268", "Si 5.801 -0.017 29.290", "Ge 1.966 -0.014 29.284", "Si 1.928 3.853 29.238", "Ge 3.861 3.846 27.830", "Si 3.904 -0.018 27.872", "Ge 7.744 7.749 27.878", "Si 0.008 3.864 27.865", "Si 3.883 1.886 26.470", "Si 3.884 5.830 26.489", "Si 7.762 1.937 26.493", "Si 7.765 5.790 26.494", "Si 5.828 1.894 25.133", "Si 5.826 5.832 25.141", "Si 1.932 1.934 25.139", "Si 1.938 5.792 25.146", "Ge 5.847 3.866 23.769", "Si 5.807 -0.023 23.755", "Ge 1.955 -0.023 23.760", "Si 1.918 3.865 23.771", "Ge 3.859 3.867 22.363", "Si 3.900 -0.019 22.358", "Ge 7.745 7.750 22.349", "Si 0.017 3.868 22.362", "Si 3.882 1.907 20.985", "Si 3.881 5.829 20.984", "Si 7.768 1.947 20.983", "Si 7.768 5.787 20.980", "Si 5.824 1.910 19.636", "Si 5.824 5.830 19.634", "Si 1.940 1.948 19.635", "Si 1.940 5.792 19.634", "Ge 5.845 3.870 18.257", "Si 5.806 -0.014 18.261", "Ge 1.961 -0.014 18.260", "Si 1.921 3.871 18.257", "Ge 3.860 3.874 16.851", "Si 3.903 -0.011 16.856", "Ge 7.746 -0.011 16.854", "Si 0.017 3.874 16.855", "Si 3.883 1.911 15.478", "Si 3.884 5.838 15.478", "Si 7.769 1.952 15.479", "Si 7.769 5.798 15.479", "Si 5.827 1.917 14.130", "Si 5.827 5.838 14.130", "Si 1.941 1.952 14.130", "Si 1.941 5.803 14.130", "Ge 5.846 3.878 12.751", "Si 5.809 -0.007 12.758", "Ge 1.960 -0.007 12.751", "Si 1.923 3.879 12.759", "Ge 3.858 3.881 11.347", "Si 3.908 -0.004 11.355", "Ge 7.744 -0.004 11.346", "Si 0.023 3.881 11.355", "Si 3.886 1.916 9.977", "Si 3.886 5.848 9.977", "Si 7.771 1.963 9.977", "Si 7.771 5.801 9.977", "Si 5.828 1.943 8.632", "Si 5.828 5.828 8.632", "Si 1.943 1.943 8.632", "Si 1.943 5.828 8.632", "Ge 5.828 3.886 7.258", "Si 5.828 0.000 7.258", "Ge 1.943 0.000 7.258", "Si 1.943 3.886 7.258", "H 4.639 3.886 6.295", "H 7.017 3.886 6.295", "H 6.982 0.000 6.324", "H 4.674 0.000 6.324", "H 3.132 0.000 6.295", "H 0.754 0.000 6.295", "H 0.789 3.886 6.324", "H 3.097 3.886 6.324", "Si 1.679 1.050 52.481", "Si 4.828 1.709 52.430", "Si 5.707 2.623 49.631", "Si 2.193 5.322 46.941", "Si 3.245 2.514 47.752", "Si 3.577 0.069 45.832", "Si 0.416 5.386 44.352", "Si 7.328 2.604 43.651", "Si 5.673 6.697 53.103", "Si 6.499 5.494 39.109", "Si 0.850 1.691 49.639", "Si 0.660 5.864 52.518", "Si 1.608 6.199 39.154", "Si 4.862 2.577 41.677", "Si 6.775 0.133 45.504", "Si 2.473 6.919 42.985", "Si 6.316 5.533 50.446", "Si 2.009 1.781 41.951", "Si 6.141 2.306 39.026", "Si 1.363 1.509 39.089", "Si 4.099 5.564 40.916", "Si 0.072 6.874 48.320", "H 1.034 1.482 53.723", "H 5.145 3.003 53.045", "H 1.519 4.835 53.103", "H 4.683 6.057 53.972", "O 3.970 5.423 36.760", "O 4.715 2.315 48.397", "O 1.001 2.555 42.928", "O 2.826 7.607 44.412", "O 5.137 1.898 40.227", "O 1.942 7.775 39.060", "O 7.517 1.466 39.138", "O 3.085 1.450 46.534", "O 4.583 4.144 41.482", "O 1.664 0.208 42.068", "O 6.465 3.882 39.135", "O 3.552 1.968 42.394", "O 3.178 6.596 46.783", "O 2.728 5.466 40.056", "O 7.185 4.143 44.124", "O 6.390 5.998 37.568", "O 1.563 5.589 37.651", "O 1.471 5.656 43.148", "O 5.170 0.117 45.617", "O 5.448 1.991 37.595", "O 7.171 6.200 53.504", "O 1.528 7.214 52.289", "O 1.338 5.038 45.616", "O 7.253 1.557 44.886", "O 7.710 1.787 36.264", "O 5.601 0.539 53.247", "O 3.244 1.429 52.516", "O 1.864 2.278 40.419", "O 3.831 6.501 42.210", "O 2.107 2.341 48.882", "O 0.128 5.972 39.755", "O 5.563 4.157 50.102", "O 0.992 1.843 51.240", "O 6.501 6.354 49.062", "O 0.842 0.121 49.294", "O 1.948 2.271 37.777", "O 0.017 5.313 51.118", "O 6.135 2.288 42.617", "O 7.275 6.705 44.545", "O 5.406 6.317 51.535", "O 7.231 2.363 49.160", "O 7.447 7.653 46.956", "O 3.104 4.033 47.232", "O 1.089 5.634 48.085", "O 5.291 6.128 39.980", "O 5.320 1.678 50.883"]}, "notes_on_the_results": {"warnings": ["The doped cell has a partly filled band. So its step includes the band bending in Si₀.₇₅Ge₀.₂₅ by any carriers that balance the dopant's charge, and isn't a change in the band offset.", "In r²SCAN a site about halfway to the interior of Si₀.₇₅Ge₀.₂₅ differs from the like site there by +0.13 eV, so that reference depends on its depth or its neighbours."]}, "run_times": ["r²SCAN relaxation in our DFT code, 60 runs (168 to 336 atoms): 110 to 1,658 s each on 16 vCPUs (AMD EPYC).", "search of the dopant's sites with the learned potential PET-MAD (168 atoms): 883 s on 16 vCPUs (AMD EPYC).", "r²SCAN single point in our DFT code, 25 runs (2 to 336 atoms): 8 to 340 s each on 16 vCPUs (AMD EPYC).", "r²SCAN single point in our DFT code, 7 runs (168 to 336 atoms): 262 to 472 s each on 32 vCPUs (AMD EPYC).", "HSE06 single point in our DFT code, 3 runs (168 atoms): 171 to 210 s each on 32 vCPUs (AMD EPYC).", "HSE06 single point in our DFT code, 5 runs (2 to 168 atoms): 9 to 182 s each on 16 vCPUs (AMD EPYC).", "r²SCAN band edges of a bulk crystal in our DFT code, 2 runs (8 atoms): 6 to 10 s each on 16 vCPUs (AMD EPYC).", "HSE06 band edges of a bulk crystal in our DFT code (8 atoms): 12 s on 16 vCPUs (AMD EPYC)."]}